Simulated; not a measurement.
{"formula": "Cu2GaAlO4", "space_group": "P-3m1", "property": "phonon spectrum", "method": {"name": "harmonic phonons by finite displacements in r²SCAN", "program": "The DFT code for the forces and phonopy 4.13 for the interpolation, with our own scripts for the force constants and sums", "known_error": "In our tests of r²SCAN on insulators without moments, the highest optical frequency at Γ, without any longitudinal shift, was typically 1.3% from the measured one (91 crystals) and the entropy at 298 K 1.2% (62), with nine in ten within about 6 and 4%, but one soft polar mode was 30% too low."}, "notes": ["The force constants are from frozen waves at 8 distinct wavevectors, on a superlattice that is at least 11 Å across.", "The LO–TO splitting is from Born charges and ε∞ found by perturbation theory with r²SCAN.", "The optical frequencies at Γ are without the shift of the longitudinal modes.", "The sums over the modes are given whether or not the crystal survives to each temperature, and leave out anharmonicity and thermal expansion.", "An instability between the calculated wavevectors could be missed, as could a weak one to a uniform strain.", "The Debye temperature is that of a Debye spectrum with the same mean frequency, and can lie far from the usual one, which rests on the sound waves.", "The dispersion's lines are in the reciprocal axes of the conventional cell, and run from Γ up to the wave that doubles the primitive cell. A point with * is interpolated, which is least sure for the lowest branches, and can make a real mode imaginary. At ζ = 0 the longitudinal modes have their shift for that direction.", "The remaining notes are on the crystal's structure and ground state.", "r²SCAN binds monovalent Cu in oxides too weakly against divalent Cu and the metal, by about 0.1 eV for each Cu atom in our test against measurement. So it makes Cu₂O unstable against CuO and Cu, though the real one is stable.", "r²SCAN puts Cu's and Ag's filled d levels too high, so such a compound's gap is typically 0.8 to 1.5 eV too narrow, and can close."], "structure": {"cell": {"a": 2.905, "c": 11.375}, "sites": [["Cu", "2d", "1/3", "2/3", 0.2534], ["Ga", "1a", 0, 0, 0], ["Al", "1b", 0, 0, 0.5], ["O", "2d", "1/3", "2/3", 0.0905], ["O", "2d", "1/3", "2/3", 0.4167]], "relaxed_in": "r²SCAN", "starting_structure": "a calculated one from the Open Quantum Materials Database"}, "values": {"has_imaginary_modes": false, "highest_frequency_cm-1": 849, "optical_frequencies_at_gamma_cm-1": [64, 64, 106, 106, 147, 147, 264, 271, 387, 387, 399, 399, 425, 425, 425, 468, 468, 645, 746, 791, 794], "highest_longitudinal_frequency_at_gamma_cm-1": 849, "frequencies_at_zone_boundary_cm-1": {"A": [34, 34, 40, 40, 122, 122, 133, 138, 138, 152, 334, 389, 389, 396, 396, 415, 425, 425, 468, 468, 743, 756, 790, 849], "M": [94, 103, 106, 112, 159, 194, 228, 232, 309, 321, 371, 380, 398, 479, 491, 516, 519, 528, 539, 596, 643, 674, 674, 714], "L": [96, 100, 109, 110, 161, 193, 228, 233, 309, 321, 379, 381, 388, 481, 487, 514, 515, 536, 542, 595, 644, 659, 691, 710]}, "dispersion_cm-1": {"(ζ, 0, 0)": {"ζ = 0": [0, 0, 0, 64, 64, 106, 106, 147, 148, 264, 271, 387, 387, 399, 420, 425, 425, 425, 468, 599, 645, 746, 791, 794], "ζ = 1/8*": [44, 61, 90, 104, 105, 109, 146, 165, 201, 265, 266, 380, 408, 417, 418, 425, 445, 475, 489, 610, 640, 724, 736, 783], "ζ = 1/4": [93, 96, 102, 107, 109, 153, 221, 225, 248, 283, 341, 379, 384, 416, 449, 467, 476, 493, 545, 610, 633, 666, 715, 763], "ζ = 3/8*": [96, 104, 105, 111, 143, 183, 227, 236, 289, 333, 351, 379, 403, 455, 471, 498, 509, 509, 548, 596, 639, 670, 689, 734], "ζ = 1/2": [94, 103, 106, 112, 159, 194, 228, 232, 309, 321, 371, 380, 398, 479, 491, 516, 519, 528, 539, 596, 643, 674, 674, 714]}, "(ζ, ζ, 0)": {"ζ = 0": [0, 0, 0, 64, 64, 106, 106, 147, 148, 264, 271, 387, 387, 399, 420, 425, 425, 425, 468, 599, 645, 746, 791, 794], "ζ = 1/6*": [96, 102, 105, 111, 113, 181, 225, 240, 269, 293, 368, 368, 415, 429, 450, 458, 485, 489, 555, 625, 625, 655, 706, 754], "ζ = 1/4": [94, 104, 106, 110, 152, 216, 228, 257, 313, 337, 380, 447, 451, 460, 468, 489, 495, 505, 558, 595, 635, 669, 675, 717], "ζ = 1/3*": [94, 104, 104, 108, 160, 223, 223, 293, 316, 316, 459, 473, 473, 481, 481, 490, 490, 492, 554, 566, 653, 653, 689, 689], "ζ = 1/2": [94, 103, 106, 112, 159, 194, 228, 232, 309, 321, 371, 380, 398, 479, 491, 516, 519, 528, 539, 596, 643, 674, 674, 714]}, "(0, 0, ζ)": {"ζ = 0": [0, 0, 0, 64, 64, 106, 106, 147, 147, 264, 271, 387, 387, 399, 399, 425, 425, 427, 468, 468, 746, 752, 791, 849], "ζ = 1/8*": [9, 9, 36, 61, 61, 108, 108, 146, 146, 239, 293, 388, 388, 398, 398, 425, 425, 425, 468, 468, 745, 753, 791, 849], "ζ = 1/4*": [19, 19, 55, 55, 72, 114, 114, 144, 144, 209, 314, 388, 388, 398, 398, 422, 425, 425, 468, 468, 744, 754, 791, 849], "ζ = 3/8*": [28, 28, 47, 47, 106, 120, 120, 140, 140, 178, 328, 389, 389, 397, 397, 417, 425, 425, 468, 468, 743, 755, 790, 849], "ζ = 1/2": [34, 34, 40, 40, 122, 122, 133, 138, 138, 152, 334, 389, 389, 396, 396, 415, 425, 425, 468, 468, 743, 756, 790, 849]}}, "density_of_states": {"bin_width_cm-1": 50, "percent_of_modes": [0, 7, 13, 6, 8, 4, 5, 7, 9, 12, 6, 5, 6, 7, 5, 2, 0]}, "mean_frequency_cm-1": 383, "mean_frequency_by_element_cm-1": {"Cu": 169, "Ga": 251, "Al": 409, "O": 516}, "debye_temperature_of_the_mean_frequency_K": 735, "widest_gap_cm-1": 0, "zero_point_energy_meV_per_atom": 71.2, "vibrational_free_energy_meV_per_atom": {"50 K": 71, "100 K": 70, "200 K": 61, "298 K": 46, "600 K": -36, "1000 K": -200}, "vibrational_entropy_J_per_K_mol_atoms": {"50 K": 1.2, "100 K": 4.6, "200 K": 11.8, "298 K": 18.3, "600 K": 33.0, "1000 K": 45.0}, "isochoric_heat_capacity_J_per_K_mol_atoms": {"50 K": 2.9, "100 K": 7.1, "200 K": 14.1, "298 K": 18.4, "600 K": 22.9, "1000 K": 24.2}, "isochoric_specific_heat_at_298_K_J_per_g_K": 0.511, "mean_on_site_force_constant_N_per_m": {"Cu": 170, "Ga": 315, "Al": 296, "O": 272}, "rms_displacement_along_one_axis_at_298_K_Å": {"Cu": 0.092, "Ga": 0.061, "Al": 0.061, "O": 0.065}, "rms_displacement_along_one_axis_at_0_K_Å": {"Cu": 0.046, "Ga": 0.035, "Al": 0.043, "O": 0.049}, "rms_displacement_by_axis_at_298_K_Å": {"Cu": {"c": 0.056, "perpendicular to c": 0.105}, "Ga": {"c": 0.069, "perpendicular to c": 0.056}, "Al": {"c": 0.065, "perpendicular to c": 0.058}, "O": {"c": 0.06, "perpendicular to c": 0.067}}}, "ground_state": {"method": "r²SCAN", "program": "dft", "energy_above_hull_meV_per_atom": 10, "magnetic_order": "none"}, "notes_on_the_results": {"notes": ["The zone's boundary is listed only where a wave doubles the cell. The softest mode there has 51% of its kinetic energy on Ga, 27% on Cu and 22% on O, and moves the atoms mostly perpendicular to c.", "The spectrum has no gap wider than 6 cm⁻¹."]}, "run_times": {"this_property": ["r²SCAN single point, 11 runs (8 atoms, 288 k-points): 8 to 30 s each on 4 vCPUs (AMD EPYC), summing to 3.6 min.", "r²SCAN single point, 51 runs: from 9 s (16 atoms, 144 k-points) to 33 s (32 atoms, 72 k-points) on 16 vCPUs (AMD EPYC), summing to 17 min.", "r²SCAN DFPT permittivity and Born charges with their ground state (8 atoms, 225 k-points, further k-points of its own for the field's response): 12 s on 16 vCPUs (AMD EPYC).", "phonopy, phonon spectrum and thermal properties from given force constants (8 atoms): 3 s on 4 vCPUs (AMD EPYC).", "phonopy, phonon density of states from given force constants (8 atoms): 3 s on 4 vCPUs (AMD EPYC).", "phonopy, phonon dispersion from given force constants (8 atoms): 2 s on 4 vCPUs (AMD EPYC).", "Together these used 4.9 vCPU-hours."]}}